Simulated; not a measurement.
{"formula": "CsH2PO2", "space_group": "Pnma", "property": "core-level shift in X-ray photoemission", "of": {"line": "P 2p", "reference": "CoP, in space group 62"}, "method": {"name": "r²SCAN without spin–orbit coupling, with a core electron taken out of one atom in a supercell of 48 atoms, and the valence electrons relaxed (ΔSCF). Our own script subtracts the reference crystal's result", "program": "VASP 6.6.1, with our DFT code and pydefect 0.10.1 for a charged supercell's images", "known_error": "In our tests on 16 lines of oxides with a gap, 11 shifts were 0.4 to 1.5 eV above the measured ones, by 1.1 on average, and the others, which were Ti's and those of the narrow-gap Bi₂O₂Se, were up to 0.8 below them."}, "notes": ["The hole leaves the supercell charged. The screening part includes a correction of +0.94 eV for its periodic images, with the electrons' permittivity of 2.2 to 2.4 that our DFT code gives in r²SCAN.", "Where P is bonded to oxygen or fluorine, as here, its line is less sure than usual. In our tests on oxides, a second code's shifts differed from VASP's by 0.3 to 0.5 eV.", "Counted from the valence band's top, as the known error's measurements of such crystals are too, a shift tells as much of that top as of the atom's charge. Counted from the Fermi level, as most spectra are, the line would lie higher by up to that top's real distance from the conduction band. The top is r²SCAN's, whose error differs between kinds of state, so a small shift between two crystals with unlike tops may be the functional's.", "A positive shift is a higher binding energy than the reference's. The initial-state part is from the level's depth in the ground state, and the screening part is positive where the hole is screened less well than in the reference. Satellites, vibrations and surfaces are left out.", "The level's depth is from the crystal's own cell, and the screening part from two runs of the supercell with the same settings, with the hole and without. There the hole's atom is a species of its own, and the others may have softer PAW files.", "The reference was calculated at its measured structure.", "The remaining notes are on the crystal's structure and ground state.", "The gap in r²SCAN is typically 20 to 30% too narrow, by our tests."], "values": {"binding_energy_from_the_valence_band_top_eV": 130.16, "binding_energy_shift_eV": 0.66, "initial_state_part_eV": -2.38, "screening_part_eV": 3.04, "counted_from": "the valence band's top", "reference_counted_from": "the Fermi level"}, "structure": {"cell": {"a": 8.386, "b": 6.719, "c": 7.878}, "sites": [["Cs", "4c", 0.1317, 0.25, 0.1393], ["H", "4c", 0.2456, 0.25, 0.551], ["H", "4c", 0.4833, 0.25, 0.9424], ["P", "4c", 0.1167, 0.25, 0.6693], ["O", "8d", 0.1194, 0.057, 0.766]], "relaxed_in": "r²SCAN", "starting_structure": "a measured one from the Crystallography Open Database"}, "ground_state": {"method": "r²SCAN", "program": "our DFT code", "energy_above_hull_meV_per_atom": 41, "magnetic_order": "none"}, "run_times": {"this_property": ["Our DFT code, r²SCAN DFPT permittivity and Born charges with their ground state (24 atoms, 24 k-points, further k-points of its own for the field's response): 8 s on 16 vCPUs (AMD EPYC).", "pydefect, image-charge correction: 2 s on 4 vCPUs (AMD EPYC).", "Its runs, timed or not, include those on its reference."]}}